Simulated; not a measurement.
{"formula": "Sr4Te3S", "space_group": "P2/c", "property": "refractive index and optical absorption", "method": {"name": "r²SCAN+rVV10 by independent particles, moved to HSE06's gap, without excitons, local fields, phonons or spin–orbit coupling", "program": "dft", "known_error": "In our tests on 54 crystals with direct gaps over 1.2 eV, it missed the refractive index measured below the gap by 3% on average, while Abbe numbers were about a quarter too high, and absorption near the edge was often only half the measured."}, "notes": ["If p, d or f levels of Te form a band edge, spin–orbit coupling mixes them, which can brighten a weak or forbidden transition, though not one that parity forbids.", "The onsets share the error of HSE06's gap. In our tests on 150 semiconductors to which it gave 1 to 4 eV, HSE06 missed the measured gap by 0.3 eV on average, and was up to about 1 eV too narrow in ionic ones.", "The remaining notes are on the crystal's structure and ground state.", "The gap in r²SCAN+rVV10 is typically 20 to 30% too narrow, by our tests.", "With spin–orbit coupling a gap in r²SCAN+rVV10 is usually too narrow, so it needn't be nearer the real one than the gap without."], "caution": "Some of these results are doubtful; see the notes after them.", "structure": {"cell": {"a": 7.985, "b": 9.22, "c": 7.958, "beta": 109.52}, "sites": [["Sr", "4g", 0.2563, 0.1359, 0.0113], ["Sr", "4g", 0.2687, 0.3846, 0.4962], ["Te", "2e", 0, 0.1262, 0.25], ["Te", "2e", 0, 0.6234, 0.25], ["Te", "2f", 0.5, 0.8734, 0.25], ["S", "2f", 0.5, 0.3792, 0.25]], "relaxed_in": "r²SCAN+rVV10", "starting_structure": "a calculated one from the Alexandria database"}, "values": {"refractive_index_at_long_wavelengths": 2.29, "electronic_permittivity": 5.22, "refractive_index_at_589_nm": 2.44, "birefringence_at_long_wavelengths": 0.004, "birefringence_at_589_nm": 0.003, "abbe_number": null, "onset_of_direct_absorption_at_1_per_μm_eV": 3.17, "onset_above_band_gap_eV": 0.71, "onset_of_direct_absorption_at_10_per_μm_eV": 3.34, "direct_absorption_at_589_nm_per_μm": 0, "efficiency_of_an_ideal_solar_cell_0.5_μm_thick_by_direct_absorption_percent": 2.5}, "ground_state": {"method": "r²SCAN+rVV10", "program": "dft", "energy_above_hull_meV_per_atom": 38, "magnetic_order": "none"}, "notes_on_the_results": {"notes": ["Every transition is moved up by 0.40 eV, which makes the least direct gap 2.46 eV, as in HSE06. That is also its band gap.", "The transition across r²SCAN+rVV10's least direct gap, at Γ, is forbidden or nearly so: its Kane energy 2|p|²/m is under 0.01 eV. The first transition at that point whose mean Kane energy is 1 eV or more lies 0.73 eV higher.", "Direct absorption that is under 1 per μm, but can still matter in a thick piece, begins at the least direct gap of 2.46 eV.", "The polarisations' onsets lie close together: their spread, from where one reaches 1 per μm to where all do, is 0.03 eV.", "Up to 9 eV, the mean ε₂, smoothed, has a peak of 8.2 at 6.1 eV.", "The mean index rises by 0.1385 from 656 to 486 nm, for an Abbe number of 10.4, which doesn't count, since the crystal absorbs at or near those wavelengths.", "Sunlight (AM1.5G) offers 6.7 mA/cm² above the band gap of 2.46 eV, of which a film 500 nm thick on a mirror, with no reflection at its front, absorbs 1.3. With only the radiative loss of a perfect absorber with that gap, a film's efficiency would be 2.5%.", "Spin–orbit coupling, which is left out, narrows the least direct gap by 0.25 eV, and may move the onsets by as much."]}, "run_times": {"this_property": ["HSE06 single point with band energies (16 atoms, 20 k-points, bands at 3 k-points): 28 s on 32 vCPUs (AMD EPYC).", "r²SCAN+rVV10 single point with independent-particle optics (16 atoms, 36 k-points, 135 empty bands): 17 min on 4 vCPUs (AMD EPYC).", "r²SCAN+rVV10 single point with independent-particle optics (16 atoms, 36 k-points, 1 k-point for the optics, 73 empty bands): 25 s on 16 vCPUs (AMD EPYC).", "Together these used 89 vCPU-minutes."]}}